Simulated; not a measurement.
{"formula": "AcBr3", "space_group": "P6_3/m", "property": "effective masses", "method": {"name": "r²SCAN+rVV10 without spin–orbit coupling or phonons, as the bare bands' conductivity masses, averaged over each edge's carriers at 300 K", "program": "The DFT code and BoltzTraP2 26.3.1", "known_error": "In our tests against HSE06 with spin–orbit coupling, r²SCAN's mean masses were 8% off for the electrons of 12 semiconductors and 13% off for the holes of nine, which were mostly too light."}, "notes": ["A carrier's mass is the harmonic mean over directions.", "The distance to the next band is the least at one k-point, among the states within 0.1 eV of the edge.", "Spin–orbit coupling on its heavy atoms can change the masses markedly.", "Spin–orbit coupling splits a degenerate valence top, and can make the holes' density-of-states mass lighter.", "The remaining notes are on the crystal's structure and ground state.", "The gap of a halide in r²SCAN+rVV10 is typically 25 to 35% too narrow, by our tests.", "With spin–orbit coupling a gap in r²SCAN+rVV10 is usually too narrow, so it needn't be nearer the real one than the gap without."], "caution": "The crystal's structure or ground state is in some doubt; see the notes after the results.", "structure": {"cell": {"a": 8.08, "c": 4.707}, "sites": [["Ac", "2c", "1/3", "2/3", 0.25], ["Br", "6h", 0.3826, 0.0857, 0.25]], "relaxed_in": "r²SCAN+rVV10", "starting_structure": "a measured one from the Crystallography Open Database"}, "values": {"electron_mass_mₑ": 0.77, "electron_masses_by_direction_mₑ": {"in the ab plane": 0.74, "along c": 0.84}, "electron_density_of_states_mass_mₑ": 0.75, "effective_density_of_conduction_states_at_300_K_per_cm3": 1.6e+19, "conduction_bottom_at": "Γ", "distance_to_the_next_conduction_band_eV": 0.54, "hole_mass_mₑ": 2.2, "hole_masses_by_direction_mₑ": {"in the ab plane": 3.1, "along c": 1.4}, "hole_density_of_states_mass_mₑ": 6.2, "effective_density_of_valence_states_at_300_K_per_cm3": 3.9e+20, "valence_top_at": "Γ", "distance_to_the_next_valence_band_eV": 0.0}, "ground_state": {"method": "r²SCAN+rVV10", "program": "dft", "energy_above_hull_meV_per_atom": 0, "magnetic_order": "none"}, "notes_on_the_results": {"notes": ["Two bands meet at the valence top.", "The remaining notes are on the crystal's structure and ground state.", "Only estimates put some other structures of this formula higher, so one may still be lower. They rest partly on a stored DFT result in the DFT code's r²SCAN+D4, shifted by a fit to the scale of the DFT code's r²SCAN+rVV10, and partly on a structure that a learned potential relaxed, and DFT didn't."]}, "run_times": {"this_property": ["r²SCAN+rVV10 single point with band energies, 2 runs (8 atoms, 45 k-points): 14 s (bands at 1 k-point) and 18 s (bands at 25 k-points) on 4 vCPUs (AMD EPYC).", "r²SCAN+rVV10 single point with band energies, 5 runs (8 atoms, 45 k-points): from 12 s (bands at 266 k-points) to 23 s (bands at 320 k-points) on 16 vCPUs (AMD EPYC), summing to 83 s.", "BoltzTraP2, band interpolation and Boltzmann transport (8 atoms, 6 bands, 564 irreducible k-points): 26 s on 4 vCPUs (AMD EPYC).", "Together these used 26 vCPU-minutes."]}}